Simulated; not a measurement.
{"formula": "RhCuAl2", "space_group": "Cmme", "property": "plasma frequency and Fermi velocity", "method": {"name": "r²SCAN", "program": "The DFT code and BoltzTraP2 26.3.1", "known_error": "In our tests on 28 metals, its plasma frequencies missed the measured ones by 13% in the median and were mostly too high, most of all in the magnets Fe and FeSn, at 1.7 and 2.6 times the measured."}, "notes": ["BoltzTraP2 interpolated the bands from 815 irreducible k-points. The sums over the Fermi surface are at 300 K, without spin–orbit coupling. The plasma frequency is Drude's, unscreened. All electrons are taken to have one mean free path λ, which isn't calculated. Correlations that make electrons heavier are left out."], "structure": {"cell": {"a": 5.076, "b": 8.07, "c": 5.146}, "sites": [["Rh", "4g", 0, 0.25, 0.3218], ["Cu", "4a", 0.25, 0, 0], ["Al", "4b", 0.25, 0, 0.5], ["Al", "4g", 0, 0.25, 0.8261]], "relaxed_in": "r²SCAN", "starting_structure": "a calculated one, made by putting other elements into a structure from the Materials Project or the Crystallography Open Database and relaxing it with the learned potential PET-OMat"}, "values": {"plasma_frequency_eV": 2.17, "rms_fermi_velocity_1e5_m_per_s": 5.38, "resistivity_times_mean_free_path_1e-16_ohm_m2": 64.2, "lowest_plasma_frequency_eV": 1.97, "highest_plasma_frequency_eV": 2.43, "resistivity_times_mean_free_path_along_best_axis_1e-16_ohm_m2": 45.9, "resistivity_times_mean_free_path_along_worst_axis_1e-16_ohm_m2": 93.9}, "ground_state": {"method": "r²SCAN", "program": "dft", "energy_above_hull_meV_per_atom": 0, "magnetic_order": "none"}, "notes_on_the_results": {"notes": ["The plasma frequency is 2.43 eV along a, 2.07 along b and 1.97 along c, with a root mean square of 2.17. On their own k-mesh, these sums have 0.082 states per eV and atom at the Fermi level.", "The resistivity times λ is 45.9 × 10⁻¹⁶ Ω m² along a, 69.9 along b and 93.9 along c, with a harmonic mean of 64.2."]}, "run_times": {"this_property": ["r²SCAN single point with band energies (8 atoms, 448 k-points, bands at 138 k-points): 14 s on 4 vCPUs (AMD EPYC).", "r²SCAN single point with band energies, 4 runs (8 atoms, 448 k-points): from 7 s (bands at 310 k-points) to 11 s (bands at 320 k-points) on 16 vCPUs (AMD EPYC), summing to 36 s.", "BoltzTraP2, band interpolation and Boltzmann transport, 3 runs (8 atoms, 4 bands): from 6 s (138 irreducible k-points) to 11 s (815 irreducible k-points) on 4 vCPUs, summing to 24 s.", "Together these used 12 vCPU-minutes."]}}